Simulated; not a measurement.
{"formula": "La2Ni4SbP3", "space_group": "P-4m2", "property": "electric field gradients and quadrupole couplings", "method": {"name": "r²SCAN", "program": "our DFT code", "known_error": "In our tests on 74 crystals, 83 quadrupole couplings of various elements lay typically 10% from the measured ones, and within 25% four times in five, though small ones can be far off."}, "notes": ["The gradients are for atoms at rest. Vzz is the tensor's principal value of largest size. A coupling is the size of eQVzz/h, for the isotope's tabulated quadrupole moment Q (Stone, IAEA, INDC(NDS)-0833, 2021). A site's number counts its element's sites in the structure's order.", "Spin–orbit coupling is left out, which can move the gradients at and beside Sb. In our tests it moved some heavy elements' by next to nothing, and Bi's in Bi₂Se₃ by over half."], "caution": "Some of these results are doubtful; see the notes after them.", "structure": {"cell": {"a": 4.169, "c": 9.539}, "sites": [["La", "2g", 0, 0.5, 0.233], ["Ni", "1a", 0, 0, 0], ["Ni", "1b", 0.5, 0.5, 0], ["Ni", "2g", 0, 0.5, 0.6351], ["Sb", "1c", 0.5, 0.5, 0.5], ["P", "1d", 0, 0, 0.5], ["P", "2g", 0, 0.5, 0.8782]], "relaxed_in": "r²SCAN", "starting_structure": "a calculated one from the Alexandria database"}, "values": {"sites": {"La": {"Vzz_1e21_V_per_m2": 4.28, "asymmetry": 0.47, "isotope": "139La", "quadrupole_coupling_size_MHz": 21.3, "highest_NQR_line_MHz": 4.46}, "Ni1": {"Vzz_1e21_V_per_m2": 0.77, "asymmetry": 0.0, "isotope": "61Ni", "quadrupole_coupling_size_MHz": 3.01, "highest_NQR_line_MHz": 1.51}, "Ni2": {"Vzz_1e21_V_per_m2": 0.76, "asymmetry": 0.0, "isotope": "61Ni", "quadrupole_coupling_size_MHz": 2.97, "highest_NQR_line_MHz": 1.48}, "Ni3": {"Vzz_1e21_V_per_m2": 1.64, "asymmetry": 0.95, "isotope": "61Ni", "quadrupole_coupling_size_MHz": 6.42, "highest_NQR_line_MHz": 3.66}, "Sb": {"Vzz_1e21_V_per_m2": -25.9, "asymmetry": 0.0, "Vzz_axis": "along c", "isotope": "121Sb", "quadrupole_coupling_size_MHz": 341, "highest_NQR_line_MHz": 102}, "P1": {"Vzz_1e21_V_per_m2": -5.92, "asymmetry": 0.0}, "P2": {"Vzz_1e21_V_per_m2": 0.63, "asymmetry": 0.13}}}, "ground_state": {"method": "r²SCAN", "program": "our DFT code", "energy_above_hull_meV_per_atom": 125, "magnetic_order": "none"}, "notes_on_the_results": {"notes": ["By Löwdin's projections, Sb's p orbital along the axis of Vzz holds 1.29 electrons, and the two across it 1.05 each on average. These counts move charge from anions to cations, so they compare only between sites with like neighbours, and to about 0.03 electron. In our tests such counts followed large changes of a gradient, but not always those of about 10%.", "The gradient at Ni1, Ni2 and Ni3 is less sure than the known error says. In our repeats of gradients over 0.3 × 10²¹ V/m² that passed our other checks, our DFT code's and VASP's sizes differed by over a quarter at 17 of 48 sites of Ni and 12 of 44 of Ir, against 4% of all others.", "At La, Ni1, Ni2, Ni3, P1 and P2, a coarser mesh of k-points may change the gradient by up to a quarter, or by 0.04 × 10²¹ V/m² where it is small.", "Where the asymmetry is near 1, Vzz's sign and axis say little."]}, "run_times": {"this_property": ["Our DFT code, r²SCAN single point with electric field gradients (10 atoms, 2,352 k-points): 46 s on 16 vCPUs (Intel Xeon).", "Our DFT code, r²SCAN single point with electric field gradients (10 atoms, 1,152 k-points): 1.9 min on 4 vCPUs (Intel Xeon).", "Our DFT code, r²SCAN single point (10 atoms, 576 k-points): 78 s on 4 vCPUs (Intel Xeon).", "Together these used 25 vCPU-minutes."]}}